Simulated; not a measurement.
{"series": "Capture at the levels of Cr_Zn in zinc-blende ZnS", "what_changes": "the charge", "about": "These values are gathered from the members' own records, and the series may have further members that aren't given here. A pair of members is compared in the methods that have both. The methods disagree on it if two put it in opposite orders, each by more than any stated margin, and it's otherwise too close to tell if one is within that margin. Signs are counted likewise. A percentage is null where the mean size is within the margin. Agreement between methods doesn't show that they're right.", "quantities": [{"quantity": "the level above the valence band, in eV", "methods_and_checks": ["DFT, in supercells of 120 to 224 sites, with the screened hybrid HSE06, r²SCAN with 1/ε∞ of exact exchange (DD-r²SCAN), the middle-range hybrid HISS and plain r²SCAN. Each has its own band edges and its own curves, along the line between the two charges' minima. A small v is a vacancy. HSE06's levels passed their lab check, missing 55 measured ones, mostly in Si, Ge and GaN, by 0.13 eV on average (10% of the gap), while HISS's and r²SCAN's failed it. HSE06's differences within a host missed by 0.14 eV, nearly their own mean size, its only three in oxides were about 0.4 eV too shallow, and no gate oxide or silicon nitride was checked."], "members": [{"member": "(+1/0)", "HSE06": 0.86, "DD-r²SCAN": 1.08, "HISS": 0.8, "r²SCAN": 0.78}, {"member": "(0/-1)", "HSE06": 2.69, "DD-r²SCAN": 2.92, "HISS": 3.08, "r²SCAN": 2.11}], "agreement": {"margin": 0.03, "all methods": {"on_each_member's_sign": {"agree": 2, "disagree": 0}, "on_each_pair's_order": {"disagree": 0}}, "DD-r²SCAN against HSE06": {"on_each_member's_sign": {"agree": 2, "disagree": 0}, "on_each_pair's_order": {"disagree": 0}, "mean_difference": 0.225, "mean_absolute_difference_as_percent_of_the_mean_size": 12.7, "mean_absolute_difference_in_changes_between_members_as_percent_of_their_mean_size": 0.5}, "HISS against HSE06": {"on_each_member's_sign": {"agree": 2, "disagree": 0}, "on_each_pair's_order": {"disagree": 0}, "mean_difference": 0.165, "mean_absolute_difference_as_percent_of_the_mean_size": 12.7, "mean_absolute_difference_in_changes_between_members_as_percent_of_their_mean_size": 24.6}, "r²SCAN against HSE06": {"on_each_member's_sign": {"agree": 2, "disagree": 0}, "on_each_pair's_order": {"disagree": 0}, "mean_difference": -0.33, "mean_absolute_difference_as_percent_of_the_mean_size": 18.6, "mean_absolute_difference_in_changes_between_members_as_percent_of_their_mean_size": 27.3}}}, {"quantity": "the mean of the two charges' relaxation energies, in eV", "methods_and_checks": ["DFT, in supercells of 120 to 224 sites, with the screened hybrid HSE06, r²SCAN with 1/ε∞ of exact exchange (DD-r²SCAN), the middle-range hybrid HISS and plain r²SCAN. Each has its own band edges and its own curves, along the line between the two charges' minima. A small v is a vacancy. These missed their lab check: 20 in HSE06, mostly in GaN, were too large by 0.17 eV on average (53% of their mean), as an offset and not a factor, though changes within a host were good to 28%."], "members": [{"member": "(+1/0)", "HSE06": 0.47, "DD-r²SCAN": 0.48, "HISS": 0.53, "r²SCAN": 0.39}, {"member": "(0/-1)", "HSE06": 0.28, "DD-r²SCAN": 0.28, "HISS": 0.3, "r²SCAN": 0.26}], "agreement": {"margin": 0.03, "all methods": {"on_each_member's_sign": {"agree": 2, "disagree": 0}, "on_each_pair's_order": {"disagree": 0}}, "DD-r²SCAN against HSE06": {"on_each_member's_sign": {"agree": 2, "disagree": 0}, "on_each_pair's_order": {"disagree": 0}, "mean_difference": 0.005, "mean_absolute_difference_as_percent_of_the_mean_size": 1.3, "mean_absolute_difference_in_changes_between_members_as_percent_of_their_mean_size": 5.3}, "HISS against HSE06": {"on_each_member's_sign": {"agree": 2, "disagree": 0}, "on_each_pair's_order": {"disagree": 0}, "mean_difference": 0.04, "mean_absolute_difference_as_percent_of_the_mean_size": 10.7, "mean_absolute_difference_in_changes_between_members_as_percent_of_their_mean_size": 21.1}, "r²SCAN against HSE06": {"on_each_member's_sign": {"agree": 2, "disagree": 0}, "on_each_pair's_order": {"disagree": 0}, "mean_difference": -0.05, "mean_absolute_difference_as_percent_of_the_mean_size": 13.3, "mean_absolute_difference_in_changes_between_members_as_percent_of_their_mean_size": 31.6}}}, {"quantity": "the classical barrier to capturing an electron, in eV, where the level is in the gap and the curves give one under 2.5", "methods_and_checks": ["DFT, in supercells of 120 to 224 sites, with the screened hybrid HSE06, r²SCAN with 1/ε∞ of exact exchange (DD-r²SCAN), the middle-range hybrid HISS and plain r²SCAN. Each has its own band edges and its own curves, along the line between the two charges' minima. A small v is a vacancy. These missed their lab check: half of 16 in HSE06 were 0.12 to 2.3 eV where the measured activation energy is under 0.09, so a high one doesn't show that the real capture is slow."], "members": [{"member": "(+1/0)", "note": "HSE06's is over 2.5. r²SCAN's rests on an extended curve."}, {"member": "(0/-1)"}]}]}